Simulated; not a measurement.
{"formula": "PdAlF6", "space_group": "P-1", "property": "electric field gradients and quadrupole couplings", "method": {"name": "r²SCAN", "program": "dft", "known_error": "In our tests on 74 crystals, none a known magnet or with a U, 83 quadrupole couplings lay typically 10% from the measured ones, but small ones can be far off, and in four salts with nearly degenerate d orbitals Fe's Mössbauer splittings were mostly 1.6 to 3 times too large."}, "notes": ["The gradients are for atoms at rest. Vzz is the tensor's principal value of largest size. A coupling is the size of eQVzz/h, for the isotope's tabulated quadrupole moment Q (Stone, IAEA, INDC(NDS)-0833, 2021). A site's number counts its element's sites in the structure's order.", "The gradients are those of the magnetic state, whose order, uneven filling of the orbitals or slight distortion can give a site a gradient or an asymmetry that the structure's symmetry forbids. Where it makes a site's atoms differ, the largest is given. An NQR line leaves out the hyperfine field of that order, which would split it.", "The remaining notes are on the crystal's structure and ground state.", "r²SCAN can choose the wrong magnetic order, or give one to a crystal that really has none."], "caution": "The crystal's structure or ground state is in some doubt; see the notes after the results.", "values": {"sites": {"Pd": {"Vzz_1e21_V_per_m2": null}, "Al": {"Vzz_1e21_V_per_m2": -2.25, "asymmetry": 0.08, "Vzz_axis": "towards a neighbouring F", "isotope": "27Al", "quadrupole_coupling_size_MHz": 7.99, "highest_NQR_line_MHz": 2.39}, "F1": {"Vzz_1e21_V_per_m2": 18.7, "asymmetry": 0.28}, "F2": {"Vzz_1e21_V_per_m2": 18.3, "asymmetry": 0.27}, "F3": {"Vzz_1e21_V_per_m2": 11.9, "asymmetry": 0.35}}}, "structure": {"cell": {"a": 4.837, "b": 4.889, "c": 5.19, "alpha": 62.76, "beta": 89.71, "gamma": 61.13}, "sites": [["Pd", "1a", 0, 0, 0], ["Al", "1f", 0.5, 0, 0.5], ["F", "2i", 0.1251, 0.1398, 0.2571], ["F", "2i", 0.2571, 0.1453, 0.7368], ["F", "2i", 0.4195, 0.4438, 0.2759]], "relaxed_in": "r²SCAN", "starting_structure": "a calculated one from the Alexandria database"}, "ground_state": {"method": "r²SCAN", "program": "dft", "energy_above_hull_meV_per_atom": 74, "magnetic_order": "antiferromagnetic", "kind_of_order_is_decided_in_this_method": false}, "notes_on_the_results": {"notes": ["In 10²¹ V/m², Vzz comes out as −18.6 (asymmetry 0.01) at Pd. That isn't given as a value, since it's what is left of large parts that cancel, on which our codes have disagreed.", "By Löwdin's projections, Al's p orbital along the axis of Vzz holds 0.37 electrons, and the two across it 0.36 each on average. These counts move charge from anions to cations, so they compare only between sites with like neighbours, and to about 0.03 electron. In our tests an imbalance of under 0.2 electron followed the gradient poorly.", "The remaining notes are on the crystal's structure and ground state.", "The magnetic order is undecided, since the lowest states are too close to rank with confidence.", "The gap depends on the order: in r²SCAN and on the same k-points, another state, with a net moment of 1.0 μB per formula unit, has a gap that is 0.14 eV narrower.", "Without a U, the gap in r²SCAN of a compound with moments on an open d shell can be several times too narrow."]}, "run_times": {"this_property": ["r²SCAN single point with electric field gradients (16 atoms, 224 k-points, spin-polarised): 22 s on 16 vCPUs (AMD EPYC).", "r²SCAN single point (16 atoms, 224 k-points, spin-polarised): 25 s on 16 vCPUs (AMD EPYC).", "Together these used 13 vCPU-minutes."]}}